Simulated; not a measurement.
{"formula": "Cu2Ag5Zn4", "space_group": "C2/m", "property": "Bader charges", "method": {"name": "r²SCAN, with Bader's analysis of the density", "program": "our DFT code", "known_error": "In our tests on over 100 crystals, our DFT code's and VASP's mean charges of an element differed by 0.01 e in the median, and by about 0.3 e at most, in perchlorates, where our DFT code's match a calculation with all the electrons."}, "notes": ["A Bader charge is not an oxidation state: in a salt it's usually smaller, and in an alloy it also counts how the atoms share the space.", "Our own script averages the atoms' charges, and gives any maximum of the density on a bond between two like atoms of a non-metal or metalloid to those atoms.", "Electrons between the atoms, as in an electride, count as an atom's unless the density has a maximum there."], "structure": {"cell": {"a": 16.771, "b": 2.883, "c": 7.084, "beta": 105.51}, "sites": [["Cu", "4i", 0.0666, 0, 0.4377], ["Ag", "2a", 0, 0, 0], ["Ag", "4i", 0.2946, 0, 0.3749], ["Ag", "4i", 0.3576, 0, 0.7862], ["Zn", "4i", 0.1827, 0, 0.9326], ["Zn", "4i", 0.4451, 0, 0.2717]], "relaxed_in": "r²SCAN", "starting_structure": "a calculated one from the Alexandria database"}, "values": {"mean_charges_e": {"Cu": -0.04, "Ag": -0.12, "Zn": 0.16}, "mean_basin_volumes_Å3": {"Cu": 12.8, "Ag": 17.1, "Zn": 13.5}}, "ground_state": {"method": "r²SCAN", "program": "our DFT code", "energy_above_hull_meV_per_atom": 66, "magnetic_order": "none"}, "run_times": {"this_property": ["Our DFT code, r²SCAN single point with Bader charges (11 atoms, 648 k-points): 18 s on 16 vCPUs (AMD EPYC)."]}}